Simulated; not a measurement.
{"formula": "Sr3In2Ge4", "space_group": "C2/m", "property": "relaxed structure and formation energy", "method": {"name": "r²SCAN", "program": "dft", "known_error": "On alloys and other crystals with few anions or none in our tests, it missed measured formation enthalpies by 0.05 eV per atom and volumes by 1.5% on average. Its competing phases and elements may have used any of our builds. Put on one zero, their energies agreed within 0.13 meV per atom in nine of ten, but about one magnetic run in fifty ended in another state."}, "notes": ["A learned potential took the relaxation's first steps, and DFT finished it. No distortion of lower symmetry was looked for, except any that an order of spins or orbitals brings, so the crystal may be unstable against one.", "The hull is built from a list of measured and predicted phases of these elements, in the same method. Most of those were relaxed by a learned potential and then loosely by DFT, which in a few left the potential's cell as it was.", "A label such as Sr1 counts that element's sites, in the structure's order.", "The formation energy is relative to fcc Sr (ferromagnetic in r²SCAN, unlike the real metal; the moments lower that metal by about 8 meV per Sr atom), tetragonal In and diamond Ge.", "Our list of phases has no other structure of this formula, so none was compared."], "caution": "Some of these results are doubtful; see the notes after them.", "values": {"formation_energy_eV_per_atom": -0.553, "energy_above_hull_meV_per_atom": 36, "cohesive_energy_eV_per_atom": 3.41, "band_gap_eV": 0.0, "states_at_fermi_level_per_eV_per_atom": 0.07, "unenhanced_sommerfeld_coefficient_mJ_per_K2_per_mol_of_atoms": 0.16, "density_g_per_cm3": 5.4, "volume_Å3_per_atom": 26.76, "magnetic_order": "none", "dimensions_of_bonding": 3, "is_polar": false, "nearest_neighbours_Å": {"Ge–Ge": 2.66, "In–Ge": 2.69, "Sr–Ge": 3.07}, "neighbours": {"Sr1": "6 Ge (4 at 3.35 and 2 at 3.39 Å) and 4 In at 3.91 Å [2 more Ge at 3.94 Å]", "Sr2": "7 Ge at 3.07 to 3.51 Å, 2 In at 3.38 Å and 1 Sr at 3.56 Å [1 more Ge at 4.21 Å]", "In": "4 Ge (2 at 2.69, 1 at 2.81 and 1 at 2.91 Å), 6 Sr (2 at 3.38 and 4 at 3.84 to 3.91 Å) and 2 In at 3.52 Å", "Ge1": "3 In (2 at 2.69 and 1 at 2.91 Å) and 5 Sr (2 at 3.24, 1 at 3.39 and 2 at 3.45 Å)", "Ge2": "2 Ge at 2.66 Å, 1 In at 2.81 Å and 5 Sr (1 at 3.07, 2 at 3.35 and 2 at 3.51 Å) [1 more Sr at 3.94 Å]"}, "lowest_mixture_of_other_formulas": [{"formula": "SrGe2", "space_group": "P-3m1", "share_of_atoms": 0.667, "formation_energy_eV_per_atom": -0.572, "structure_is_from": "the Materials Project"}, {"formula": "SrIn2", "space_group": "P6_3/mmc", "share_of_atoms": 0.333, "formation_energy_eV_per_atom": -0.621, "structure_is_from": "the Materials Project"}], "energy_above_that_mixture_meV_per_atom": 36}, "structure": {"cell": {"a": 12.951, "b": 4.301, "c": 9.3, "beta": 111.55}, "sites": [["Sr", "2a", 0, 0, 0], ["Sr", "4i", 0.3934, 0, 0.3127], ["In", "4i", 0.3002, 0, 0.6604], ["Ge", "4i", 0.0937, 0, 0.3914], ["Ge", "4i", 0.2921, 0, 0.9579]], "relaxed_in": "r²SCAN", "before_relaxation": {"source": "a calculated one from the Alexandria database", "space_group": "C2/m", "cell": {"a": 12.819, "b": 4.381, "c": 9.374, "beta": 111.09}, "sites": [["Sr", "2a", 0, 0, 0], ["Sr", "4i", 0.3907, 0, 0.3099], ["In", "4i", 0.3023, 0, 0.659], ["Ge", "4i", 0.0894, 0, 0.3942], ["Ge", "4i", 0.2908, 0, 0.9567]]}}, "notes_on_the_results": {"notes": ["The states at the Fermi level are averaged over about 0.1 eV. Its bands overlap so little that this average may be what gives it most of them, so they and the Sommerfeld coefficient are only rough.", "The relaxed crystal is itself among the listed phases, one built by analogy with a form of Sr₃Al₂Ge₄.", "No moments survive from a start with parallel spins.", "It has no gap, as the valence and conduction bands overlap, by at least 0.20 eV.", "Its bands, in r²SCAN, touch or overlap only slightly, and that functional can close a real gap."]}, "run_times": {"relaxation_and_ground_state": ["The learned potential PET-MAD, first guess at the structure, which DFT may not use (9 atoms): 11 s on 4 vCPUs (AMD EPYC).", "r²SCAN single point, 2 runs (9 atoms): 10 s (144 k-points, light settings) and 13 s (36 k-points, spin-polarised) on 4 vCPUs (AMD EPYC).", "r²SCAN single point, 2 runs (9 atoms): 9 s (144 k-points, spin-polarised, light settings) and 12 s (432 k-points) on 16 vCPUs (AMD EPYC).", "r²SCAN relaxation, 2 runs (9 atoms, 8 steps): 11 s (100 k-points) and 21 s (180 k-points) on 16 vCPUs.", "r²SCAN single point with band energies, 3 runs (9 atoms, 225 k-points): from 8 s (bands at 26 k-points) to 21 s (bands at 290 k-points) on 16 vCPUs (AMD EPYC), summing to 39 s.", "Together these used 27 vCPU-minutes."]}}